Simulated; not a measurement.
{"formula": "CaNi2(PO4)2", "space_group": "R-3", "property": "Bader charges", "method": {"name": "r²SCAN+U (U = 2.4 eV on Ni), with Bader's analysis of the density", "program": "our DFT code", "known_error": "In our tests on over 100 crystals, our DFT code's and VASP's mean charges of an element differed by 0.01 e in the median, and by about 0.3 e at most, in perchlorates, where our DFT code's match a calculation with all the electrons."}, "notes": ["Sites are numbered by element in the order of the structure's list, and are given only where an element's atoms differ by 0.05 e or more.", "A Bader charge is not an oxidation state: in a salt it's usually smaller, and in an alloy it also counts how the atoms share the space.", "Our own script averages the atoms' charges, and gives any maximum of the density on a bond between two like atoms of a non-metal or metalloid to those atoms.", "The remaining notes are on the crystal's structure and ground state.", "In our tests on oxides of divalent Mn or Ni, the gap in r²SCAN with a U was mostly too narrow, by up to 1.8 eV.", "r²SCAN+U can choose the wrong magnetic order, or give one to a crystal that really has none."], "caution": "The crystal's structure or ground state is in some doubt; see the notes after the results.", "structure": {"cell": {"a": 4.758, "c": 21.163}, "sites": [["Ca", "3a", 0, 0, 0], ["Ni", "6c", 0, 0, 0.1711], ["P", "6c", 0, 0, 0.4179], ["O", "6c", 0, 0, 0.3469], ["O", "18f", 0.0155, 0.3664, 0.2245]], "relaxed_in": "r²SCAN+U (U = 2.4 eV on Ni)", "starting_structure": "a calculated one from the Open Quantum Materials Database"}, "values": {"mean_charges_e": {"Ca": 1.71, "Ni": 1.39, "P": 3.85, "O": -1.53}, "charges_of_unlike_sites_e": {"O1": -1.56, "O2": -1.51}, "mean_basin_volumes_Å3": {"Ca": 13.1, "Ni": 8.2, "P": 2.8, "O": 12.9}}, "ground_state": {"method": "r²SCAN+U", "program": "our DFT code", "energy_above_hull_meV_per_atom": 42, "magnetic_order": "antiferromagnetic"}, "notes_on_the_results": {"notes": ["The remaining notes are on the crystal's structure and ground state.", "Another structure of this formula, one from the Materials Project in space group C2/c, lies 29 meV per atom below the crystal.", "In rougher runs, whose k-points may differ, another magnetic order lies only 0.4 meV per Ni above the one that is given, and has a gap in r²SCAN+U that is about 0.3 eV narrower."]}, "run_times": {"this_property": ["Our DFT code, r²SCAN+U single point with Bader charges (13 atoms, 320 k-points, spin-polarised): 32 s on 16 vCPUs (Intel Xeon)."]}}